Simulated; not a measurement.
{"formula": "Ca2Ag5Ga5", "space_group": "Pmmm", "property": "orbital make-up of the electronic states", "method": {"name": "r²SCAN, with Löwdin's projections of the states", "program": "our DFT code", "known_error": "In our tests on 61 crystals, our DFT code and VASP agreed within 0.05 eV on a centre and 1 point on a share nine times in ten, but another choice of orbitals often changes a share by 10 to 60% of itself, and typically moves a centre by 0.1 eV, or by 0.3 for an early metal's d and 0.7 for a metal's p."}, "notes": ["Our DFT code projects the states on free atoms' orbitals, made orthogonal by Löwdin's method, and our own script averages over energy, so counts and shares are approximate.", "A shell's centre is the mean energy of the middle 80% of its filled states, over all its element's atoms, and its marks are the means around their 10% and 90% points. Its count includes its share of the bonds, so a formally empty shell has one too.", "Energies are from the Fermi level, and states are counted down to −12 eV, or −17 for Ga 4s and Ga 4p. A shell may have gaps between its marks, so its centre is a mean and needn't be a level. Weight in a distant band can pull a mark far out, and the centre too.", "Densities of states are of both spins, and are converged to about 5%, except beside narrow peaks and in dips. Those at the Fermi level are averaged over about 0.1 eV, so beside a steep edge they take in its tail.", "The rest of the states lies in shells that aren't named, such as most elements' outer s, or in no orbital, as between the atoms. Most metals' empty p shells aren't projected on, so their neighbours' counts and shares take in part of that weight.", "The empty d shell of Ca is projected on for the shares, and not for the counts.", "The d shell of Ca is wide enough to take in part of the neighbours' states, so its weight at the Fermi level can be too high."], "structure": {"cell": {"a": 4.455, "b": 5.412, "c": 9.604}, "sites": [["Ca", "1a", 0, 0, 0], ["Ca", "1g", 0, 0.5, 0.5], ["Ag", "1d", 0.5, 0, 0.5], ["Ag", "2q", 0, 0, 0.321], ["Ag", "2r", 0, 0.5, 0.164], ["Ga", "1f", 0.5, 0.5, 0], ["Ga", "4v", 0.5, 0.253, 0.2531]], "relaxed_in": "r²SCAN", "starting_structure": "a calculated one from the Alexandria database"}, "values": {"filled_shells": {"Ag 4d": {"electrons_per_atom": 9.8, "centre_eV": -5.44, "lower_mark_eV": -6.4, "upper_mark_eV": -4.3}, "Ga 4s": {"electrons_per_atom": 1.2, "centre_eV": -6.66, "lower_mark_eV": -9.6, "upper_mark_eV": -1.9}, "Ga 4p": {"electrons_per_atom": 2.6, "centre_eV": -3.22, "lower_mark_eV": -7.6, "upper_mark_eV": -0.5}}, "states_at_the_fermi_level_per_eV_per_atom": 0.31, "mean_states_per_eV_per_atom_in_ranges_from_the_fermi_level": {"−1.5 to 0 eV": 0.37, "−0.3 to 0 eV": 0.37, "0 to 0.3 eV": 0.29, "0 to 1.5 eV": 0.28}, "shares_at_the_fermi_level_percent": {"Ga 4p": 48, "Ca 3d": 20, "Ga 4s": 8, "Ag 4d": 7, "the rest": 17}, "states_at_the_fermi_level_per_eV_per_atom_of_its_element": {"Ca 3d": 0.38, "Ag 4d": 0.053, "Ga 4s": 0.06, "Ga 4p": 0.36}}, "ground_state": {"method": "r²SCAN", "program": "our DFT code", "energy_above_hull_meV_per_atom": 62, "magnetic_order": "none"}, "notes_on_the_results": {"notes": ["Within 1.5 eV of the Fermi level the density of states, per eV and atom and averaged over about 0.1 eV, is highest (0.42) at −1.45 eV. Within 1.5 eV of the Fermi level it is lowest (0.25) at +1.00 eV."]}, "run_times": {"this_property": ["Our DFT code, r²SCAN single point with density of states, 2 runs (12 atoms, 224 k-points, 1,260-point k-mesh for the density of states): 27 to 32 s each on 16 vCPUs (AMD EPYC).", "Of these, the runs added for the analysis of the shells (methods run: r²SCAN) used 8.5 vCPU-minutes.", "Of these, the runs added for the analysis of the Fermi level (methods run: r²SCAN) used 7.2 vCPU-minutes.", "A calculation may also rest on runs that weren't added for it."]}}